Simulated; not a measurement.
{"material": "amorphous Si₆₉B₃₁ oxynitride with 34% N", "family": "silicate glasses and oxynitrides", "design": {"base": "Si", "second": "B", "second_percent": 31, "third": null, "third_percent": 0, "fourth": null, "fourth_percent": 0, "nitrogen": 34}, "nominal_atomic_percent": {"B": 12.03, "N": 20.81, "O": 40.39, "Si": 26.78}, "method": "One cell of this glass, which learned potentials quenched from the melt and DFT then relaxed. One cell's values scatter about the glass's. Springs kept the hot anions from pairing. So fast a quench leaves more disorder than a real glass has, and the composition may really crystallise or unmix. VASP then calculated the cells in r²SCAN+rVV10 at one k-point, without spin. A cell counts as relaxed if no force is over 0.15 eV/Å. A learned potential proposes how the ions follow a strain or a field, and directions in which it slides are pinned. That can leave one cell's modulus a fifth too high. The moduli are Voigt's averages, an upper bound. Neighbours are counted within 1.32 times the cation's usual distance to its three nearest anions, and their means are over the cations. The mean bond length averages each kind of bond's median. The formation energy is from the elements' crystals and molecules, whose runs had their own cutoff and k-meshes, with no correction. The electrons' responses are plain r²SCAN's. The spectrum is of independent electrons on a finer mesh, with the empty bands raised by HSE06's shift. Tauc's line is fitted where α is 30,000 to 200,000 per cm, and no gap is given where it ends well below the cells' lowest transitions. The index is at 633 nm, from ε∞ in a finite field, with that spectrum's dispersion.", "check_against_measurements": {"summary": "Against measurements on dense films and bulk glasses of oxides and oxynitrides, this method's mean error, and its root-mean-square error in a change, were: density 1% low and 5% (45 cases); Young's modulus 18% low and 21% (29 cases); index 1% high and 3% (34 cases); dielectric constant κ 3% low and 37% (76 cases); Tauc gap 13% low and 23% (31 cases, and 1 with no value). Over amorphous materials of all sorts, they were 1% high and 2% for 50 bond lengths, and 1% high and 13% for 53 coordination numbers. No formation energy or thermal conductivity was compared.", "properties": {"density": {"bar": "met", "least_change_taken_as_resolved": "12%"}, "Young's modulus": {"bar": "missed, with an error in a change of 21% (23% among films), against a bar of 11% and 64% for predicting no change", "least_change_taken_as_resolved": "26%"}, "refractive index": {"bar": "missed, with an error in a change of 4.1% among films, against a bar of 3.5% and 19% for predicting no change", "least_change_taken_as_resolved": "7%"}, "dielectric constant κ": {"bar": "missed, with an error in a change of 37% (45% among films), against a bar of 15% and 90% for predicting no change", "least_change_taken_as_resolved": "57%"}, "Tauc gap": {"bar": "missed, with an error in a change of 23%, against a bar of 9% and 39% for predicting no change", "least_change_taken_as_resolved": "26%"}, "mean bond length": {"bar": "missed, with an error in a change of 2.7% among films, against a bar of 2% and 22% for predicting no change", "least_change_taken_as_resolved": "4%"}, "mean coordination number": {"bar": "missed, with an error in a change of 13% (15% among films), against a bar of 10% and 69% for predicting no change", "least_change_taken_as_resolved": "17%"}}}, "caution": "Some of these results are doubtful; see the notes after them.", "atoms_in_the_cell": {"B": 12, "N": 22, "O": 41, "Si": 28}, "density_g_per_cm3": 2.268, "youngs_modulus_gpa": 95.582, "mean_coordination": 3.675, "mean_bond_length_angstrom": 1.605, "formation_energy_ev_per_atom": -2.148, "bulk_modulus_gpa": 69.908, "shear_modulus_gpa": 37.568, "failures": [], "structure_from_the_learned_potential": {"cubic_cell_side_angstrom": 11.136, "positions_angstrom": {"B": [[8.455, 6.902, 7.322], [6.064, 2.862, 8.519], [5.884, 4.725, 1.34], [6.292, 7.126, 8.603], [3.661, 5.582, 3.885], [9.356, 4.688, 6.673], [9.097, 6.66, 1.69], [4.844, 4.894, 8.88], [4.157, 9.547, 6.079], [7.716, 6.002, 10.997], [7.488, 4.928, 8.661], [5.906, 6.631, 4.238]], "N": [[0.472, 4.322, 3.583], [9.442, 9.963, 7.883], [7.165, 10.453, 7.166], [9.887, 5.213, 5.441], [5.918, 1.706, 7.557], [8.18, 5.427, 7.235], [4.963, 3.544, 9.016], [7.696, 9.374, 10.018], [2.845, 8.367, 9.257], [9.585, 6.158, 2.758], [9.723, 7.4, 6.936], [0.787, 7.105, 4.895], [5.511, 7.801, 9.612], [6.026, 5.674, 8.203], [7.427, 3.45, 8.592], [8.553, 7.08, 0.484], [7.456, 7.715, 7.946], [2.75, 6.012, 2.818], [10.022, 3.791, 7.566], [2.853, 5.127, 5.011], [2.906, 8.83, 6.195], [0.75, 8.726, 7.257]], "O": [[5.327, 0.802, 2.212], [8.867, 1.476, 7.213], [8.452, 3.223, 0.821], [10.135, 8.13, 9.554], [8.926, 3.657, 3.443], [9.763, 9.442, 0.673], [5.011, 5.696, 3.839], [5.409, 9.794, 0.503], [0.728, 10.027, 4.818], [1.066, 3.984, 9.256], [5.86, 1.486, 4.793], [9.391, 10.935, 5.295], [6.393, 3.854, 5.881], [6.485, 6.489, 5.466], [4.061, 2.941, 6.185], [10.337, 10.601, 2.848], [2.047, 4.721, 0.476], [3.199, 0.116, 1.03], [4.536, 4.73, 1.273], [4.398, 10.629, 6.875], [6.488, 3.92, 2.275], [10.967, 3.339, 0.336], [11.098, 1.537, 4.286], [1.541, 3.376, 6.736], [5.48, 10.599, 9.205], [2.356, 2.558, 4.397], [8.076, 5.617, 9.753], [9.613, 0.991, 0.857], [4.402, 9.586, 2.82], [6.627, 5.521, 0.506], [6.765, 10.368, 3.677], [0.751, 10.999, 0.661], [5.124, 9.059, 5.274], [1.402, 1.918, 2.16], [7.67, 1.605, 2.863], [9.523, 2.109, 9.681], [0.67, 5.745, 7.291], [6.235, 7.7, 3.446], [2.029, 2.096, 10.838], [3.804, 5.731, 9.243], [3.501, 6.992, 0.348]], "Si": [[2.71, 3.539, 5.633], [3.858, 7.222, 9.899], [5.98, 9.395, 10.192], [1.871, 1.01, 0.895], [10.403, 10.788, 1.255], [1.529, 5.688, 4.003], [7.873, 9.376, 8.291], [9.037, 8.514, 10.727], [8.752, 11.076, 6.777], [3.187, 5.636, 1.181], [1.279, 8.695, 5.556], [4.558, 10.651, 1.59], [10.689, 11.09, 4.33], [6.404, 0.806, 3.422], [10.884, 6.435, 6.117], [5.66, 9.182, 3.772], [9.663, 2.415, 0.114], [1.299, 3.554, 10.787], [0.987, 2.602, 3.566], [7.888, 3.114, 2.336], [0.581, 4.179, 7.749], [8.92, 2.671, 8.297], [2.324, 8.649, 7.8], [5.716, 0.05, 7.699], [5.565, 2.44, 6.071], [10.384, 8.589, 7.993], [6.581, 5.295, 6.54], [9.951, 4.859, 3.751]]}}, "structure_relaxed_by_dft": {"cubic_cell_side_angstrom": 11.124, "positions_angstrom": {"B": [[8.445, 6.894, 7.304], [6.041, 2.872, 8.535], [5.849, 4.692, 1.362], [6.274, 7.12, 8.573], [3.656, 5.597, 3.873], [9.343, 4.674, 6.668], [9.09, 6.686, 1.704], [4.804, 4.888, 8.86], [4.169, 9.511, 6.059], [7.673, 6.002, 11.018], [7.462, 4.925, 8.659], [5.932, 6.606, 4.194]], "N": [[0.462, 4.323, 3.572], [9.434, 9.957, 7.877], [7.156, 10.453, 7.154], [9.875, 5.21, 5.44], [5.898, 1.712, 7.558], [8.179, 5.419, 7.235], [4.939, 3.551, 9.013], [7.679, 9.36, 10.006], [2.836, 8.393, 9.278], [9.582, 6.192, 2.778], [9.715, 7.396, 6.93], [0.784, 7.108, 4.887], [5.498, 7.789, 9.589], [5.989, 5.673, 8.155], [7.414, 3.445, 8.599], [8.527, 7.078, 0.495], [7.444, 7.708, 7.923], [2.737, 6.028, 2.807], [10.02, 3.79, 7.564], [2.848, 5.142, 5.0], [2.903, 8.826, 6.204], [0.754, 8.707, 7.267]], "O": [[5.346, 0.785, 2.216], [8.854, 1.483, 7.197], [8.425, 3.214, 0.816], [10.109, 8.114, 9.547], [8.889, 3.686, 3.434], [9.745, 9.427, 0.685], [5.008, 5.694, 3.805], [5.387, 9.773, 0.501], [0.742, 10.035, 4.835], [1.063, 3.979, 9.243], [5.886, 1.463, 4.796], [9.388, 10.921, 5.291], [6.448, 3.835, 5.875], [6.524, 6.45, 5.412], [4.1, 2.975, 6.128], [10.364, 10.597, 2.848], [2.017, 4.736, 0.482], [3.193, 0.118, 1.057], [4.498, 4.7, 1.276], [4.414, 10.608, 6.831], [6.441, 3.855, 2.281], [10.946, 3.324, 0.331], [11.092, 1.549, 4.306], [1.562, 3.37, 6.726], [5.467, 10.584, 9.187], [2.37, 2.58, 4.371], [8.009, 5.62, 9.765], [9.594, 0.984, 0.866], [4.406, 9.569, 2.835], [6.614, 5.519, 0.585], [6.783, 10.334, 3.683], [0.75, 10.986, 0.627], [5.122, 8.984, 5.258], [1.371, 1.892, 2.166], [7.698, 1.582, 2.869], [9.502, 2.075, 9.668], [0.688, 5.74, 7.275], [6.269, 7.682, 3.408], [2.041, 2.106, 10.836], [3.768, 5.743, 9.212], [3.52, 6.986, 0.349]], "Si": [[2.727, 3.553, 5.617], [3.844, 7.226, 9.883], [5.963, 9.384, 10.176], [1.867, 1.009, 0.894], [10.399, 10.774, 1.252], [1.521, 5.69, 3.989], [7.859, 9.365, 8.276], [9.014, 8.501, 10.722], [8.742, 11.067, 6.772], [3.173, 5.637, 1.181], [1.28, 8.686, 5.56], [4.554, 10.632, 1.6], [10.689, 11.09, 4.336], [6.428, 0.787, 3.423], [10.874, 6.433, 6.111], [5.677, 9.147, 3.765], [9.638, 2.404, 0.111], [1.291, 3.558, 10.776], [0.982, 2.615, 3.564], [7.868, 3.1, 2.336], [0.587, 4.172, 7.732], [8.91, 2.673, 8.29], [2.326, 8.643, 7.81], [5.704, 0.055, 7.683], [5.593, 2.439, 6.061], [10.369, 8.581, 7.989], [6.594, 5.288, 6.526], [9.932, 4.873, 3.753]]}}, "notes_on_the_results": {"known_limit": "Over the 6 cells of amorphous Si₆₉B₃₁ oxynitride with 34% N, 13 of the 72 B atoms have only two neighbours. The learned potential's fast quench often leaves such atoms, so boron's coordination here, and the properties that depend on it, needn't be a real glass's."}, "run_times": ["melt and quench on the learned potential PET-MAD-S 1.6 (with VASP's single points, to correct its pressure), 6 runs (98 to 103 atoms): 4,630 to 6,402 s each on 4 vCPUs (AMD EPYC).", "r²SCAN+rVV10 relaxation in VASP, 6 runs (98 to 103 atoms): 289 to 630 s each on 16 vCPUs (AMD EPYC, Intel Xeon).", "r²SCAN response to a field in VASP, 4 runs (98 to 103 atoms): 534 to 1,646 s each on 16 vCPUs (AMD EPYC, Intel Xeon).", "r²SCAN+rVV10 force constants in VASP, 4 runs (98 to 103 atoms): 433 to 680 s each on 16 vCPUs (AMD EPYC, Intel Xeon).", "r²SCAN+rVV10 elastic constants in VASP, 6 runs (98 to 103 atoms): 564 to 1,562 s each on 16 vCPUs (AMD EPYC).", "HSE06 levels in VASP, 4 runs (98 to 103 atoms): 102 to 145 s each on 16 vCPUs (AMD EPYC, Intel Xeon).", "r²SCAN optical spectrum in VASP, 4 runs (98 to 103 atoms): 369 to 843 s each on 16 vCPUs (AMD EPYC, Intel Xeon).", "r²SCAN response to a field in VASP (again, by damped steps, as the Born charges had missed their sum rule), 2 runs (98 to 103 atoms): 918 to 2,119 s each on 16 vCPUs (AMD EPYC, Intel Xeon)."]}